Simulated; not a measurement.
{"formula": "AcMgReO6", "space_group": "P312", "property": "effective masses", "method": {"name": "r²SCAN without spin–orbit coupling or phonons, as the bare bands' conductivity masses, averaged over each edge's carriers at 300 K", "program": "The DFT code and BoltzTraP2 26.3.1"}, "notes": ["A carrier's mass is the harmonic mean over directions.", "The distance to the next band is the least at one k-point, among the states within 0.1 eV of the edge.", "Spin–orbit coupling on its heavy atoms can change the masses markedly.", "Coordinates of k are in the reciprocal axes of the conventional cell.", "The remaining notes are on the crystal's structure and ground state.", "The gap in r²SCAN is typically 20 to 30% too narrow, by our tests.", "With spin–orbit coupling a gap in r²SCAN is usually too narrow, so it needn't be nearer the real one than the gap without."], "caution": "Some of these results are doubtful; see the notes after them.", "values": {"electron_mass_mₑ": 1.3, "electron_masses_by_direction_mₑ": {"in the ab plane": 1.4, "along c": 1.2}, "electron_density_of_states_mass_mₑ": 1.3, "effective_density_of_conduction_states_at_300_K_per_cm3": 3.5e+19, "conduction_bottom_at": "Γ", "distance_to_the_next_conduction_band_eV": 0.4, "hole_mass_mₑ": 3.1, "hole_masses_by_direction_mₑ": {"in the ab plane": 4.7, "along c": 1.9}, "hole_density_of_states_mass_mₑ": 8.4, "effective_density_of_valence_states_at_300_K_per_cm3": 6.1e+20, "valence_top_at": "near k = (0.25, −0.12, 0.08)", "distance_to_the_next_valence_band_eV": 0.12}, "structure": {"cell": {"a": 5.236, "c": 5.273}, "sites": [["Mg", "1a", 0, 0, 0], ["Ac", "1d", "1/3", "2/3", 0.5], ["Re", "1e", "2/3", "1/3", 0], ["O", "6l", 0.3588, 0.0583, 0.7954]], "relaxed_in": "r²SCAN", "starting_structure": "a calculated one from the Alexandria database"}, "ground_state": {"method": "r²SCAN", "program": "dft", "energy_above_hull_meV_per_atom": 12, "magnetic_order": "none"}, "notes_on_the_results": {"on_the_method": {"known_error": "We have no test on bands as narrow as its holes', whose masses depend strongly on the functional, and whose real carriers often hop as small polarons, while in our tests the electrons' masses of 12 semiconductors were 8% off HSE06's."}}, "run_times": {"this_property": ["r²SCAN single point with band energies, 3 runs (9 atoms, 81 k-points): from 7 s (bands at 1 k-point) to 14 s (bands at 65 k-points) on 4 vCPUs (Intel Xeon), summing to 33 s.", "r²SCAN single point with band energies, 3 runs (9 atoms, 81 k-points): from 14 s to 18 s (both of those: bands at 320 k-points) on 16 vCPUs (Intel Xeon), summing to 47 s.", "BoltzTraP2, band interpolation and Boltzmann transport (9 atoms, 5 bands, 318 irreducible k-points): 7 s on 4 vCPUs (AMD EPYC).", "Together these used 15 vCPU-minutes."]}}